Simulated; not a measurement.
{"formula": "Sr2Rh4ZnAs3", "space_group": "P-4m2", "property": "electron–phonon coupling and superconductivity", "method": {"name": "Harmonic phonons and their coupling to the electrons by linear response in r²SCAN, without spin–orbit coupling, and then the isotropic Eliashberg equations, with an assumed μ* of 0.13, the conventional value (arXiv:cond-mat/9604124), which we take at the phonons' root mean square energy", "program": "dft", "known_error": "In our tests on 39 superconductors it gave 0.3 to 5.5 times the measured transition temperature, and typically 1.3 times, on 20 its λ was typically 1.5 times the value inferred from experiment, and a few metals that hardly superconduct, or don't, got transitions of up to 12 K."}, "notes": ["The mesh of phonons stands for a supercell 12 Å wide. The electrons' smearing of 0.4 eV, with which the phonons were calculated, can hide a weak charge-density wave. For the sums over the Fermi surface, the phonons and their coupling were interpolated onto a much denser mesh.", "Our own script gets the gap at 0 K, which is Δ and not 2Δ, from the isotropic transition by Mitrović's fit, the coherence length from that gap, and the penetration depth from λ and the plasma energy, as means over directions for a crystal without defects."], "values": {"electron_phonon_coupling_lambda": 0.6, "lambda_by_the_element_that_moves": {"Sr": 0.09, "Rh": 0.28, "Zn": 0.06, "As": 0.17}, "three_lowest_branches_share_of_lambda_percent": 39, "most_strongly_coupled_share_of_the_zone_that_gives_half_of_lambda_percent": 42, "superconducting_temperature_K": 1.9, "superconducting_temperature_at_other_mu_star_K": {"0.10": 2.8, "0.16": 1.2}, "superconducting_temperature_anisotropic_K": 2.1, "superconducting_temperature_by_mcmillans_formula_K": 2.2, "superconducting_temperature_by_allen_and_dynes_formula_K": 2.2, "superconducting_gap_meV": 0.29, "gap_spread_percent": 54, "london_penetration_depth_nm": 69, "coherence_length_nm": 190, "sommerfeld_coefficient_with_phonon_enhancement_mJ_per_K2_per_mol_of_formula_units": 19, "states_of_both_spins_at_fermi_level_per_eV_per_atom": 0.52, "plasma_energy_eV": 3.6, "root_mean_square_fermi_speed_1e6_m_per_s": 0.42, "coupling_weighted_logarithmic_mean_phonon_energy_meV": 12, "coupling_weighted_root_mean_square_phonon_energy_meV": 15, "lambda_times_mean_square_phonon_energy_meV2": 140, "phonon_energy_below_which_half_of_lambda_lies_meV": 12, "highest_phonon_energy_meV": 29}, "structure": {"cell": {"a": 4.26, "c": 10.171}, "sites": [["Sr", "2g", 0, 0.5, 0.2547], ["Rh", "1a", 0, 0, 0], ["Rh", "1b", 0.5, 0.5, 0], ["Rh", "2g", 0, 0.5, 0.6264], ["Zn", "1c", 0.5, 0.5, 0.5], ["As", "1d", 0, 0, 0.5], ["As", "2g", 0, 0.5, 0.8661]], "relaxed_in": "r²SCAN", "starting_structure": "a calculated one from the Alexandria database"}, "ground_state": {"method": "r²SCAN", "program": "dft", "energy_above_hull_meV_per_atom": 30, "magnetic_order": "none"}, "notes_on_the_results": {"notes": ["The anisotropic transition temperature is from equations that let the gap vary over the Fermi surface, and follow the density of states away from the Fermi level. At a quarter of that temperature, the middle 90% of the states at the Fermi level have gaps of 0.21 to 0.38 meV, a spread of 54% of their mean.", "With an eighth of the points on the mesh for the Fermi surface, λ comes out within 1%, and the transition within 0.1 K. The full mesh's density of states is within 3% of the converged one. The phonons' own mesh wasn't refined. At q = (0, 0, 0.5), q = (0.5, 0, 0.5) and q = (0.5, 0.5, 0.5) in the reciprocal axes of the cell that is given, where a distortion would double the primitive cell, the phonons are merely interpolated, so an instability there could be missed."]}, "run_times": {"this_property": ["r²SCAN single point, 2 runs (10 atoms): 10 s (64 k-points) and 18 s (486 k-points) on 4 vCPUs.", "r²SCAN relaxation (10 atoms, 196 k-points, 2 steps): 21 s on 4 vCPUs (Intel Xeon).", "r²SCAN DFPT electron–phonon coupling with its ground state, Boltzmann resistivity and Eliashberg equations (10 atoms, 216 k-points, 8-point q-mesh, 4,096-point fine k- and q-mesh): 17 min on 60 vCPUs (AMD EPYC).", "Together these used 17 vCPU-hours."]}}